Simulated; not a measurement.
{"formula": "Ni3Al", "space_group": "Pm-3m", "property": "sound speeds, the Debye temperature, and rough estimates of the thermal conductivity", "method": {"name": "Christoffel's equation for sound, starting from the crystal as relaxed in rVV10", "program": "VASP 6.6.1", "run_in": "rVV10", "by_quantity": ["Debye temperature, longitudinal speed of sound, transverse speed of sound: rVV10, from the elastic constants"], "in_general": "The elastic constants, from strained cells in the ground state's own method, give the speeds and the Debye temperature. Cahill's model gives the conductivity of a glass, and Slack's formula a rough one for the crystal, with no scattering calculated and the anharmonicity guessed from Poisson's ratio. In our test on 51 measured crystals, with r²SCAN's elastic constants, Slack's was typically off by a factor of 2.6, either way. The ground state's own program gives the stresses. Our own scripts fit the elastic constants to them, and apply the published formulas."}, "structure": {"cell": {"a": 3.583}, "sites": [["Ni", "3c", 0, 0.5, 0.5], ["Al", "1a", 0, 0, 0]], "relaxed_in": "rVV10", "starting_structure": "a calculated one from the Materials Project"}, "values": {"longitudinal_sound_speed_of_a_polycrystal_in_km/s": 6.36, "shear_sound_speed_of_a_polycrystal_in_km/s": 3.43, "Debye_mean_of_the_sound_speeds_in_km/s": 3.76, "highest_sound_speed_in_any_direction_in_km/s": 6.96, "lowest_sound_speed_in_any_direction_in_km/s": 2.52, "acoustic_impedance_of_a_polycrystal_in_MRayl": 46.6, "Debye_temperature_from_the_elastic_constants_in_K": 495, "least_lattice_thermal_conductivity_at_300_K_by_Cahill's_model_in_W/(m_K)": 1.2, "lattice_thermal_conductivity_at_300_K_by_Slack's_formula_in_W/(m_K)": null}, "notes_on_the_results": {"notes": ["Sound, from the elastic constants by VASP's rVV10: in a polycrystal 6.36 km/s lengthwise and 3.43 in shear, from a bulk modulus of 182 GPa, a shear modulus of 86.1 GPa and a density of 7.33 g/cm³. Its acoustic impedance is 46.6 MRayl.", "The three waves' speeds in km/s are 5.77, 4.21 and 4.21 along a. Over all directions they range from 2.52 to 6.96.", "Debye temperature: 495 K, from a mean speed of 3.76 km/s, which is over the single crystal's directions and weights the slowest waves most.", "Cahill's model gives 1.20 W/(m K) at 300 K for the conductivity that its lattice would have as a glass, which is roughly the least that it could have.", "In rVV10 it is a metal, whose electrons carry and scatter heat, so Slack's estimate is left out."]}, "run_times": {"this_calculation": ["The learned potential PET-OMat, finite-difference Hessian to precondition DFT's relaxation, 3 runs (4 atoms): 1 s each on 4 vCPUs (AMD EPYC), summing to 3 s.", "VASP, rVV10 relaxation in a fixed cell for the elastic constants, 3 runs (4 atoms, 21×21×21 k-mesh, spin-polarised, 1 step): 2.0 to 17 min each on 16 vCPUs, summing to 32 min.", "Together these used 8.6 vCPU-hours."]}}